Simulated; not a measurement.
{"series": "Ions by the loss of OH from ZrFₙ(OH)2, in the gas", "what_changes": "the number of F ligands, n", "about": "These values are gathered from the members' own records, and the series may have further members that aren't given here. A pair of members is compared in the methods that have both. The methods disagree on it if two put it in opposite orders, each by more than any stated margin, and it's otherwise too close to tell if one is within that margin. Signs are counted likewise. A percentage is null where the mean size is within the margin. Agreement between methods doesn't show that they're right.", "quantities": [{"quantity": "the threshold at 0 K of dissociative attachment, with the electron on what is lost, in eV", "methods_and_checks": ["A threshold is the least energy that an electron has to bring for the parts at rest, with no barrier or resonance calculated, and a negative one means that the step gives out energy. Single points in PySCF, in a triple-zeta basis with diffuse functions (quadruple zeta for CCSD(T)), on ωB97X-D3(BJ) structures, with a shared spin–orbit shift and, unless the value is vertical, zero-point energy. A member may never have been made. Each ion has the lowest form that any start reached. Other isomers weren't searched for, and may lie lower. Thresholds of attachment aren't checked against measurements."], "members": [{"member": "e⁻ + Zr(OH)2 → Zr(OH) + OH⁻", "note": "The methods disagree on the spin of Zr(OH)2: the singlet is lower in ωB97M-V, by up to 0.05 eV. The relaxed Zr(OH)2 is taken as the triplet in every method. In the reference determinant of B2GP-PLYP-D3(BJ), Zr(OH) is a mixture of spins (⟨S²⟩ is 0.98, against 0.75 for a pure doublet), which makes B2GP-PLYP-D3(BJ) less sure.", "ωB97M-V": 3.62, "PBE0-D3(BJ)": 3.92, "r²SCAN-D4": 3.92, "B2GP-PLYP-D3(BJ)": 3.74, "CCSD(T)": 3.54}, {"member": "e⁻ + ZrF(OH)2 → ZrF(OH) + OH⁻", "note": "The singlet of ZrF(OH) lies too close to its triplet to be sure of its spin.", "ωB97M-V": 4.05, "PBE0-D3(BJ)": 4.0, "r²SCAN-D4": 3.99, "B2GP-PLYP-D3(BJ)": 4.03, "CCSD(T)": 4.03}, {"member": "e⁻ + ZrF2(OH)2 → ZrF2(OH) + OH⁻", "ωB97M-V": 3.78, "PBE0-D3(BJ)": 3.76, "r²SCAN-D4": 3.75, "B2GP-PLYP-D3(BJ)": 3.77, "CCSD(T)": 3.76}], "agreement": {"margin": 0.05, "all methods": {"on_each_member's_sign": {"agree": 3, "disagree": 0}, "on_each_pair's_order": {"agree": 2, "disagree": 1}}, "PBE0-D3(BJ) against ωB97M-V": {"on_each_member's_sign": {"agree": 3, "disagree": 0}, "on_each_pair's_order": {"agree": 2, "disagree": 1}, "mean_difference": 0.0767, "mean_absolute_difference_as_percent_of_the_mean_size": 3.2, "mean_absolute_difference_in_changes_between_members_as_percent_of_their_mean_size": 81.4}, "r²SCAN-D4 against ωB97M-V": {"on_each_member's_sign": {"agree": 3, "disagree": 0}, "on_each_pair's_order": {"agree": 2, "disagree": 1}, "mean_difference": 0.07, "mean_absolute_difference_as_percent_of_the_mean_size": 3.4, "mean_absolute_difference_in_changes_between_members_as_percent_of_their_mean_size": 83.7}, "B2GP-PLYP-D3(BJ) against ωB97M-V": {"on_each_member's_sign": {"agree": 3, "disagree": 0}, "on_each_pair's_order": {"agree": 2, "disagree": 0, "too_close_to_tell": 1}, "mean_difference": 0.03, "mean_absolute_difference_as_percent_of_the_mean_size": 1.3, "mean_absolute_difference_in_changes_between_members_as_percent_of_their_mean_size": 32.6}, "CCSD(T) against ωB97M-V": {"on_each_member's_sign": {"agree": 3, "disagree": 0}, "on_each_pair's_order": {"agree": 3, "disagree": 0}, "mean_difference": -0.04, "mean_absolute_difference_as_percent_of_the_mean_size": 1.0, "mean_absolute_difference_in_changes_between_members_as_percent_of_their_mean_size": 14.0}}}, {"quantity": "the threshold at 0 K of dissociative ionisation, in eV", "methods_and_checks": ["A threshold is the least energy that an electron has to bring for the parts at rest, with no barrier or resonance calculated, and a negative one means that the step gives out energy. Single points in PySCF, in a triple-zeta basis with diffuse functions (quadruple zeta for CCSD(T)), on ωB97X-D3(BJ) structures, with a shared spin–orbit shift and, unless the value is vertical, zero-point energy. A member may never have been made. Each ion has the lowest form that any start reached. Other isomers weren't searched for, and may lie lower. The check that follows covers only the members that are marked as within it. On 16 measured thresholds of dissociative ionisation (of halomethanes, three hydrides and three carbonyls), ωB97M-V is off by a mean of 0.25 eV (2.1%), which passes the limit of 3% that was set beforehand, as do its trends."], "members": [{"member": "e⁻ + Zr(OH)2 → Zr(OH)⁺ + OH + 2 e⁻", "note": "The methods disagree on the spin of Zr(OH)2: the singlet is lower in ωB97M-V, by up to 0.05 eV. The relaxed Zr(OH)2 is taken as the triplet in every method.", "ωB97M-V": 11.53, "PBE0-D3(BJ)": 11.49, "r²SCAN-D4": 11.53, "B2GP-PLYP-D3(BJ)": 11.6, "CCSD(T)": 11.67}, {"member": "e⁻ + ZrF(OH)2 → ZrF(OH)⁺ + OH + 2 e⁻", "ωB97M-V": 12.33, "PBE0-D3(BJ)": 12.24, "r²SCAN-D4": 12.25, "B2GP-PLYP-D3(BJ)": 12.43, "CCSD(T)": 12.49}, {"member": "e⁻ + ZrF2(OH)2 → ZrF2(OH)⁺ + OH + 2 e⁻", "ωB97M-V": 12.79, "PBE0-D3(BJ)": 12.66, "r²SCAN-D4": 12.65, "B2GP-PLYP-D3(BJ)": 12.86, "CCSD(T)": 12.9}], "agreement": {"margin": 0.05, "all methods": {"on_each_member's_sign": {"agree": 3, "disagree": 0}, "on_each_pair's_order": {"agree": 3, "disagree": 0}}, "PBE0-D3(BJ) against ωB97M-V": {"on_each_member's_sign": {"agree": 3, "disagree": 0}, "on_each_pair's_order": {"agree": 3, "disagree": 0}, "mean_difference": -0.0867, "mean_absolute_difference_as_percent_of_the_mean_size": 0.7, "mean_absolute_difference_in_changes_between_members_as_percent_of_their_mean_size": 7.1}, "r²SCAN-D4 against ωB97M-V": {"on_each_member's_sign": {"agree": 3, "disagree": 0}, "on_each_pair's_order": {"agree": 3, "disagree": 0}, "mean_difference": -0.0733, "mean_absolute_difference_as_percent_of_the_mean_size": 0.6, "mean_absolute_difference_in_changes_between_members_as_percent_of_their_mean_size": 11.1}, "B2GP-PLYP-D3(BJ) against ωB97M-V": {"on_each_member's_sign": {"agree": 3, "disagree": 0}, "on_each_pair's_order": {"agree": 3, "disagree": 0}, "mean_difference": 0.08, "mean_absolute_difference_as_percent_of_the_mean_size": 0.7, "mean_absolute_difference_in_changes_between_members_as_percent_of_their_mean_size": 2.4}, "CCSD(T) against ωB97M-V": {"on_each_member's_sign": {"agree": 3, "disagree": 0}, "on_each_pair's_order": {"agree": 3, "disagree": 0}, "mean_difference": 0.137, "mean_absolute_difference_as_percent_of_the_mean_size": 1.1, "mean_absolute_difference_in_changes_between_members_as_percent_of_their_mean_size": 4.0}}}, {"quantity": "the threshold at 0 K of dissociative attachment, with the electron on what remains, in eV", "methods_and_checks": ["A threshold is the least energy that an electron has to bring for the parts at rest, with no barrier or resonance calculated, and a negative one means that the step gives out energy. Single points in PySCF, in a triple-zeta basis with diffuse functions (quadruple zeta for CCSD(T)), on ωB97X-D3(BJ) structures, with a shared spin–orbit shift and, unless the value is vertical, zero-point energy. A member may never have been made. Each ion has the lowest form that any start reached. Other isomers weren't searched for, and may lie lower. Thresholds of attachment aren't checked against measurements."], "members": [{"member": "e⁻ + Zr(OH)2 → Zr(OH)⁻ + OH", "note": "The methods disagree on the spin of Zr(OH)2: the singlet is lower in ωB97M-V, by up to 0.05 eV. The relaxed Zr(OH)2 is taken as the triplet in every method. In the reference determinant of B2GP-PLYP-D3(BJ), Zr(OH)⁻ is a mixture of spins (⟨S²⟩ is 2.21, against 2.00 for a pure triplet), which makes B2GP-PLYP-D3(BJ) less sure.", "ωB97M-V": 4.88, "PBE0-D3(BJ)": 4.86, "r²SCAN-D4": 4.92, "B2GP-PLYP-D3(BJ)": 5.1, "CCSD(T)": 4.89}, {"member": "e⁻ + ZrF(OH)2 → ZrF(OH)⁻ + OH", "ωB97M-V": 4.88, "PBE0-D3(BJ)": 4.9, "r²SCAN-D4": 4.95, "B2GP-PLYP-D3(BJ)": 4.94, "CCSD(T)": 4.85}, {"member": "e⁻ + ZrF2(OH)2 → ZrF2(OH)⁻ + OH", "ωB97M-V": 4.76, "PBE0-D3(BJ)": 4.69, "r²SCAN-D4": 4.76, "B2GP-PLYP-D3(BJ)": 4.76, "CCSD(T)": 4.69}], "agreement": {"margin": 0.05, "all methods": {"on_each_member's_sign": {"agree": 3, "disagree": 0}, "on_each_pair's_order": {"agree": 2, "disagree": 0, "too_close_to_tell": 1}}, "PBE0-D3(BJ) against ωB97M-V": {"on_each_member's_sign": {"agree": 3, "disagree": 0}, "on_each_pair's_order": {"agree": 2, "disagree": 0, "too_close_to_tell": 1}, "mean_difference": -0.0233, "mean_absolute_difference_as_percent_of_the_mean_size": 0.8, "mean_absolute_difference_in_changes_between_members_as_percent_of_their_mean_size": 75.0}, "r²SCAN-D4 against ωB97M-V": {"on_each_member's_sign": {"agree": 3, "disagree": 0}, "on_each_pair's_order": {"agree": 2, "disagree": 0, "too_close_to_tell": 1}, "mean_difference": 0.0367, "mean_absolute_difference_as_percent_of_the_mean_size": 0.8, "mean_absolute_difference_in_changes_between_members_as_percent_of_their_mean_size": 58.3}, "B2GP-PLYP-D3(BJ) against ωB97M-V": {"on_each_member's_sign": {"agree": 3, "disagree": 0}, "on_each_pair's_order": {"agree": 2, "disagree": 0, "too_close_to_tell": 1}, "mean_difference": 0.0933, "mean_absolute_difference_as_percent_of_the_mean_size": 1.9, "mean_absolute_difference_in_changes_between_members_as_percent_of_their_mean_size": 183.3}, "CCSD(T) against ωB97M-V": {"on_each_member's_sign": {"agree": 3, "disagree": 0}, "on_each_pair's_order": {"agree": 2, "disagree": 0, "too_close_to_tell": 1}, "mean_difference": -0.03, "mean_absolute_difference_as_percent_of_the_mean_size": 0.8, "mean_absolute_difference_in_changes_between_members_as_percent_of_their_mean_size": 66.7}}}]}